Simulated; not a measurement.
{"formula": "SrNiUS4", "space_group": "P2_1/m", "property": "band gap", "method": {"name": "HSE06, without phonons or spin–orbit coupling", "program": "dft", "known_error": "In our tests HSE06 left no gap in two magnets that are measured to have one of about 1 eV or more."}, "notes": ["The calculation keeps the crystal's symmetry, so it could miss a gap that needs orbitals or charges to order, or atoms to pair.", "The remaining notes are on the crystal's structure and ground state.", "A partly filled 5f shell has several states in r²SCAN, and a calculation can end in one that is up to 0.1 eV per atom above the lowest, with another gap and another ranking of the magnetic orders.", "The ground state's moments on uranium are the spins alone, without the orbital moments that spin–orbit coupling brings. The real moments on uranium, and their order, may be quite different, or they may vanish.", "r²SCAN puts the filled 5f levels of uranium too high and the empty ones too low, which can close a gap, and then makes its magnetic order unreliable.", "Without a U, r²SCAN can turn an insulating sulfide or selenide with moments into a metal, as r²SCAN did GaV₄S₈ in our tests, though most such metals had no gap in HSE06 either.", "r²SCAN can give a metal moments that are too large, or that the real one lacks, and can choose the wrong order."], "caution": "Some of these results are doubtful; see the notes after them.", "structure": {"cell": {"a": 6.485, "b": 5.818, "c": 8.21, "beta": 107.26}, "sites": [["Sr", "2e", 0.2366, 0.25, 0.438], ["Ni", "2e", 0.7342, 0.25, 0.8254], ["U", "2e", 0.2445, 0.25, 0.9396], ["S", "2e", 0.9282, 0.25, 0.0909], ["S", "2e", 0.9308, 0.25, 0.6423], ["S", "4f", 0.4855, 0.5103, 0.7701]], "relaxed_in": "r²SCAN", "starting_structure": "a calculated one from the Alexandria database"}, "values": {"band_gap_eV": 0.0}, "ground_state": {"method": "r²SCAN", "program": "dft", "energy_above_hull_meV_per_atom": 87, "band_gap_eV": 0.0, "band_gap_with_spin_orbit_eV": 0.0, "magnetic_order": "ferrimagnetic", "kind_of_order_is_decided_in_this_method": false}, "notes_on_the_results": {"notes": ["Neither spin has a gap at the Fermi level in HSE06.", "HSE06's state is the lower of two that were found with the d or f orbitals filled differently, by 10 meV per atom.", "The remaining notes are on the crystal's structure and ground state.", "The magnetic order is undecided, since the lowest states are too close to rank with confidence."]}, "run_times": {"this_property": ["HSE06 single point with band energies, 2 runs (14 atoms, 54 k-points, bands at 13 k-points, spin-polarised): 17 to 22 min each on 16 vCPUs (Intel Xeon).", "PBEsol+U single point, 3 runs (14 atoms, 12 k-points, spin-polarised): 6 to 16 s each on 4 vCPUs (AMD EPYC), summing to 29 s.", "PBEsol+U search for the lowest filling of the orbitals (14 atoms, 12 k-points, spin-polarised, light settings): 64 s on 4 vCPUs (AMD EPYC).", "Together these used 11 vCPU-hours."]}}